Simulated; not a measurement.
{"material": "amorphous Si₇₄B₁₇Ge₉ oxide", "family": "silicate glasses and oxynitrides", "design": {"base": "Si", "second": "B", "second_percent": 17, "third": "Ge", "third_percent": 9, "fourth": null, "fourth_percent": 0, "nitrogen": 0}, "nominal_atomic_percent": {"B": 5.83, "Ge": 3.09, "O": 65.69, "Si": 25.39}, "method": "One cell of this glass, which learned potentials quenched from the melt and DFT then relaxed. One cell's values scatter about the glass's. Springs kept the hot anions from pairing. So fast a quench leaves more disorder than a real glass has, and the composition may really crystallise or unmix. VASP then calculated the cells in r²SCAN+rVV10 at one k-point, without spin. A cell counts as relaxed if no force is over 0.15 eV/Å. A learned potential proposes how the ions follow a strain or a field, and directions in which it slides are pinned. That can leave one cell's modulus a fifth too high. The moduli are Voigt's averages, an upper bound. Neighbours are counted within 1.32 times the cation's usual distance to its three nearest anions, and their means are over the cations. The mean bond length averages each kind of bond's median. The formation energy is from the elements' crystals and molecules, whose runs had their own cutoff and k-meshes, with no correction. The electrons' responses are plain r²SCAN's. The spectrum is of independent electrons on a finer mesh, with the empty bands raised by HSE06's shift. Tauc's line is fitted where α is 30,000 to 200,000 per cm, and no gap is given where it ends well below the cells' lowest transitions. The index is at 633 nm, from ε∞ in a finite field, with that spectrum's dispersion.", "check_against_measurements": {"summary": "Against measurements on dense films and bulk glasses of oxides and oxynitrides, this method's mean error, and its root-mean-square error in a change, were: density 1% low and 5% (45 cases); Young's modulus 18% low and 21% (29 cases); index 1% high and 3% (34 cases); dielectric constant κ 3% low and 37% (76 cases); Tauc gap 13% low and 23% (31 cases, and 1 with no value). Over amorphous materials of all sorts, they were 1% high and 2% for 50 bond lengths, and 1% high and 13% for 53 coordination numbers. No formation energy or thermal conductivity was compared.", "properties": {"density": {"bar": "met", "least_change_taken_as_resolved": "12%"}, "Young's modulus": {"bar": "missed, with an error in a change of 21% (23% among films), against a bar of 11% and 64% for predicting no change", "least_change_taken_as_resolved": "26%"}, "refractive index": {"bar": "missed, with an error in a change of 4.1% among films, against a bar of 3.5% and 19% for predicting no change", "least_change_taken_as_resolved": "7%"}, "dielectric constant κ": {"bar": "missed, with an error in a change of 37% (45% among films), against a bar of 15% and 90% for predicting no change", "least_change_taken_as_resolved": "57%"}, "Tauc gap": {"bar": "missed, with an error in a change of 23%, against a bar of 9% and 39% for predicting no change", "least_change_taken_as_resolved": "26%"}, "mean bond length": {"bar": "missed, with an error in a change of 2.7% among films, against a bar of 2% and 22% for predicting no change", "least_change_taken_as_resolved": "4%"}, "mean coordination number": {"bar": "missed, with an error in a change of 13% (15% among films), against a bar of 10% and 69% for predicting no change", "least_change_taken_as_resolved": "17%"}}}, "atoms_in_the_cell": {"B": 6, "Ge": 3, "O": 67, "Si": 26}, "density_g_per_cm3": 2.413, "youngs_modulus_gpa": 61.291, "mean_coordination": 3.829, "mean_bond_length_angstrom": 1.599, "formation_energy_ev_per_atom": -2.785, "bulk_modulus_gpa": 38.003, "shear_modulus_gpa": 24.891, "failures": [], "structure_from_the_learned_potential": {"cubic_cell_side_angstrom": 11.291, "positions_angstrom": {"B": [[4.685, 11.17, 1.795], [1.732, 4.578, 3.42], [4.526, 9.335, 5.327], [8.304, 4.985, 7.805], [0.931, 5.986, 5.194], [3.716, 3.269, 7.046]], "Ge": [[4.156, 3.167, 9.876], [0.884, 10.818, 9.346], [7.422, 0.027, 2.271]], "O": [[0.963, 1.133, 8.642], [10.101, 0.579, 4.987], [6.653, 7.24, 0.086], [6.628, 9.847, 11.251], [7.371, 4.594, 1.624], [1.593, 7.146, 5.487], [7.899, 7.363, 9.176], [3.908, 10.422, 2.661], [8.415, 3.416, 10.879], [2.172, 6.212, 0.981], [2.997, 7.923, 3.273], [9.658, 4.846, 7.866], [5.162, 5.956, 5.114], [4.776, 8.634, 9.989], [0.549, 9.326, 8.475], [2.982, 3.963, 10.909], [5.243, 10.273, 6.0], [7.452, 1.643, 9.27], [11.142, 11.031, 10.754], [7.484, 4.168, 8.528], [0.771, 3.917, 8.388], [6.88, 8.526, 7.096], [3.93, 6.237, 10.316], [5.775, 0.572, 2.201], [7.577, 7.537, 4.47], [7.358, 9.658, 2.814], [11.245, 10.589, 2.041], [5.213, 8.476, 4.51], [8.573, 10.581, 9.589], [4.246, 3.726, 8.22], [8.928, 8.633, 11.263], [6.036, 6.516, 2.776], [10.105, 4.268, 1.41], [8.08, 1.279, 3.254], [4.648, 5.05, 1.232], [1.956, 0.692, 0.703], [7.919, 10.016, 5.293], [3.176, 9.261, 5.5], [8.944, 5.981, 11.229], [0.171, 7.904, 1.863], [4.372, 3.567, 5.883], [9.514, 0.798, 7.747], [4.381, 11.162, 0.465], [3.029, 4.585, 3.886], [11.039, 1.82, 1.238], [4.835, 8.4, 1.375], [8.506, 11.252, 0.882], [2.353, 8.916, 0.999], [9.72, 8.916, 3.576], [0.862, 5.513, 3.908], [2.57, 2.528, 7.018], [2.522, 10.519, 9.891], [5.808, 3.338, 10.425], [5.339, 6.819, 8.216], [7.682, 5.982, 7.084], [0.332, 5.241, 6.15], [7.069, 11.153, 7.495], [0.876, 7.733, 10.553], [10.238, 2.812, 3.512], [0.304, 6.618, 8.344], [5.537, 4.014, 3.451], [0.931, 9.27, 4.06], [2.722, 7.711, 8.549], [0.025, 2.28, 6.543], [3.614, 1.532, 9.927], [8.783, 2.435, 5.664], [1.246, 3.669, 2.505]], "Si": [[9.944, 1.48, 6.363], [0.366, 0.372, 0.888], [4.499, 4.527, 4.6], [9.243, 1.774, 4.21], [6.907, 7.152, 7.903], [5.687, 8.542, 0.031], [6.782, 9.988, 6.448], [7.281, 3.155, 9.764], [6.003, 7.089, 4.269], [11.019, 3.157, 2.15], [1.142, 7.856, 8.96], [8.155, 7.286, 10.766], [11.233, 5.173, 7.719], [8.224, 10.09, 11.071], [11.142, 9.182, 2.853], [1.11, 2.453, 7.713], [5.927, 5.01, 2.211], [1.361, 7.637, 0.788], [2.158, 8.378, 4.599], [3.403, 5.39, 0.28], [8.182, 8.993, 4.053], [3.521, 8.928, 2.114], [4.164, 7.358, 9.2], [3.11, 0.35, 10.901], [8.148, 0.415, 8.53], [8.698, 4.562, 0.687]]}}, "structure_relaxed_by_dft": {"cubic_cell_side_angstrom": 11.278, "positions_angstrom": {"B": [[4.67, 11.155, 1.812], [1.741, 4.571, 3.41], [4.515, 9.332, 5.312], [8.283, 4.977, 7.784], [0.929, 5.967, 5.19], [3.725, 3.276, 7.055]], "Ge": [[4.159, 3.163, 9.877], [0.885, 10.799, 9.334], [7.412, 0.031, 2.269]], "O": [[0.957, 1.135, 8.657], [10.098, 0.576, 4.972], [6.641, 7.23, 0.078], [6.62, 9.841, 11.248], [7.375, 4.594, 1.616], [1.578, 7.137, 5.488], [7.889, 7.358, 9.156], [3.893, 10.402, 2.678], [8.422, 3.412, 10.865], [2.171, 6.208, 0.99], [2.985, 7.896, 3.274], [9.637, 4.834, 7.834], [5.152, 5.96, 5.108], [4.76, 8.629, 9.981], [0.539, 9.309, 8.46], [2.972, 3.957, 10.901], [5.239, 10.268, 5.98], [7.45, 1.646, 9.258], [11.12, 11.006, 10.74], [7.467, 4.171, 8.524], [0.759, 3.909, 8.398], [6.868, 8.529, 7.086], [3.928, 6.227, 10.305], [5.765, 0.57, 2.219], [7.567, 7.531, 4.477], [7.345, 9.641, 2.798], [11.224, 10.581, 2.036], [5.2, 8.473, 4.486], [8.556, 10.561, 9.572], [4.262, 3.738, 8.228], [8.92, 8.624, 11.254], [6.04, 6.515, 2.769], [10.108, 4.275, 1.409], [8.076, 1.284, 3.248], [4.648, 5.049, 1.23], [1.949, 0.684, 0.694], [7.907, 10.018, 5.275], [3.165, 9.248, 5.494], [8.938, 5.975, 11.203], [0.159, 7.892, 1.857], [4.37, 3.57, 5.884], [9.511, 0.786, 7.736], [4.372, 11.145, 0.479], [3.033, 4.584, 3.882], [11.02, 1.819, 1.231], [4.822, 8.387, 1.375], [8.504, 11.246, 0.883], [2.342, 8.913, 1.008], [9.703, 8.905, 3.566], [0.866, 5.503, 3.899], [2.576, 2.536, 7.044], [2.524, 10.495, 9.877], [5.81, 3.335, 10.436], [5.327, 6.822, 8.199], [7.66, 5.976, 7.061], [0.354, 5.206, 6.147], [7.062, 11.155, 7.478], [0.879, 7.72, 10.538], [10.24, 2.815, 3.508], [0.284, 6.605, 8.333], [5.546, 4.016, 3.451], [0.928, 9.259, 4.047], [2.709, 7.688, 8.528], [0.039, 2.267, 6.542], [3.616, 1.528, 9.917], [8.784, 2.432, 5.663], [1.26, 3.661, 2.489]], "Si": [[9.945, 1.471, 6.355], [0.359, 0.371, 0.881], [4.5, 4.522, 4.599], [9.241, 1.779, 4.205], [6.897, 7.15, 7.883], [5.674, 8.534, 0.034], [6.775, 9.99, 6.434], [7.278, 3.154, 9.759], [5.994, 7.088, 4.262], [11.018, 3.156, 2.142], [1.129, 7.839, 8.942], [8.145, 7.28, 10.746], [11.213, 5.155, 7.709], [8.218, 10.082, 11.06], [11.122, 9.173, 2.843], [1.113, 2.449, 7.722], [5.93, 5.008, 2.206], [1.355, 7.63, 0.788], [2.145, 8.364, 4.596], [3.397, 5.385, 0.283], [8.169, 8.984, 4.044], [3.512, 8.912, 2.123], [4.152, 7.351, 9.187], [3.112, 0.341, 10.887], [8.142, 0.417, 8.52], [8.703, 4.561, 0.682]]}}, "run_times": ["melt and quench on the learned potential PET-MAD-S 1.6 (with VASP's single points, to correct its pressure), 6 runs (99 to 102 atoms): 6,474 to 9,592 s each on 4 vCPUs (AMD EPYC).", "r²SCAN+rVV10 relaxation in VASP, 6 runs (99 to 102 atoms): 583 to 1,943 s each on 16 vCPUs (AMD EPYC).", "r²SCAN response to a field in VASP, 4 runs (99 to 102 atoms): 1,254 to 2,352 s each on 16 vCPUs (AMD EPYC, Intel Xeon).", "r²SCAN+rVV10 force constants in VASP, 4 runs (99 to 102 atoms): 977 to 1,441 s each on 16 vCPUs (AMD EPYC).", "r²SCAN+rVV10 elastic constants in VASP, 6 runs (99 to 102 atoms): 1,922 to 2,957 s each on 16 vCPUs (AMD EPYC).", "HSE06 levels in VASP, 4 runs (99 to 102 atoms): 161 to 181 s each on 16 vCPUs (AMD EPYC, Intel Xeon).", "r²SCAN optical spectrum in VASP, 4 runs (99 to 102 atoms): 696 to 1,781 s each on 16 vCPUs (AMD EPYC).", "r²SCAN response to a field in VASP (again, by damped steps, as the Born charges had missed their sum rule), 3 runs (99 to 102 atoms): 2,292 to 2,994 s each on 16 vCPUs (AMD EPYC)."]}